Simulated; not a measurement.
{"formula": "WCo3", "space_group": "P6_3/mmc", "property": "lattice thermal conductivity", "of": {"temperature_K": 300}, "method": {"name": "the phonons' Boltzmann equation with three-phonon, four-phonon and isotope scattering but none by electrons or spins, and wave-like tunnelling between branches, on forces from r²SCAN", "program": "The DFT code, phono3py 4.13 and FourPhonon 1.3, with our own scripts for the force constants", "known_error": "In our test on six metals, against the lattice's part in published calculations that have the electrons' scattering, three came within 15% and three were about 2 to 4 times too high, and four carbides and nitrides that we checked for their high values were 4 to 9 times too high."}, "notes": ["The conductivity is a mean over directions, for the perfect lattice as it is at 0 K, whether or not that survives to this temperature.", "The force constants were fitted to the forces in 40 randomly displaced supercells, without the long-range forces of Born charges, which need a gap.", "In r²SCAN the crystal has no gap, or one of under 0.1 eV. Heat that electrons carry, which is most of a good metal's, is left out, and so is their scattering of phonons. In our test, InAs, InSb and black phosphorus, whose calculated gaps are under 0.1 eV, came within 13% of their measured conductivities. Cu, TiC and θ-TaN came within 15% of the lattice's part in published calculations that have that scattering, but W was 4 times as high. Al was about 2 to 3.5 times as high as published even without it. TiN, HfN, TaC and NbC, which were checked for their high values, were 4 to 9 times as high as published lattice parts.", "The strongest bonds set the cubic forces' share, which says little of a loosely held atom.", "The carriers' medians are weighted by the heat that each mode carries, and that of the free path needn't be the product of the other two. These medians follow whichever modes still carry the heat, so more scattering can raise them.", "Branches are counted from the lowest at each wavevector.", "The phonons' mesh has 1,573 wavevectors, and a listed mode's share of the heat is that of all its equivalent wavevectors together. The modes nearest Γ also stand for the longer waves that the mesh misses, so their shares, and those of the lowest frequencies, depend on the mesh.", "Tunnelling between branches is in the conductivity, and is left out of the shares of the heat and of the medians. Tunnelling isn't calculated again for any figure in grains, with one isotope or without four-phonon scattering.", "The grains' walls are taken to scatter every phonon.", "The heat capacity and the diffusivity too are the vibrations' alone.", "The supercells' electrons are smeared by 0.2 eV, which weakens any anomaly that comes from the Fermi surface.", "Wavevectors q are in the reciprocal axes of the conventional cell.", "The values leave out spin–orbit coupling.", "The remaining notes are on the crystal's structure and ground state.", "r²SCAN puts the magnetic metals Cr, Fe and Co too low in energy beside many of their compounds, so one that has been made can seem unstable, most of all where that element is among its competing phases.", "A non-collinear magnetic order, of which none was calculated, may be lower.", "r²SCAN can give a metal moments that are too large, or that the real one lacks, and can choose the wrong order."], "caution": "Some of these results are doubtful; see the notes after them.", "values": {"conductivity_W_per_m_K": 19, "conductivity_by_axis_W_per_m_K": {"a": 17, "b": 17, "c": 22}, "isotopically_pure_conductivity_W_per_m_K": 19, "conductivity_in_100_nm_grains_W_per_m_K": 13, "lattice_thermal_diffusivity_mm2_per_s": 5.7, "isochoric_heat_capacity_MJ_per_m3_K": 3.3, "heat_carriers": {"median_free_path_nm": 25, "median_speed_km_per_s": 2.3, "median_lifetime_ps": 13, "percent_of_heat_capacity_that_carries_half_the_heat": 4.3}, "frequency_below_which_heat_is_carried_cm-1": {"50%": 111, "90%": 232}, "percent_of_heat_by_frequency_cm-1": {"0 to 50": 24, "50 to 100": 21, "100 to 150": 29, "150 to 200": 5, "200 to 250": 17, "250 to 300": 5}, "percent_of_heat_by_branch": {"1": 18, "2": 18, "3": 20, "4": 4, "5": 8, "6": 5, "7 to 24": 27}, "modes_that_carry_the_most_heat": [{"branch": 3, "at": "q = (1/11, 0, 1/13)", "equivalent_wavevectors": 12, "frequency_cm-1": 50, "speed_km_per_s": 5.2, "lifetime_ps": 48, "percent_of_heat": 3.8}, {"branch": 3, "at": "q = (1/11, 0, 0)", "equivalent_wavevectors": 6, "frequency_cm-1": 40, "speed_km_per_s": 5.7, "lifetime_ps": 65, "percent_of_heat": 3.6}, {"branch": 2, "at": "q = (1/11, 0, 1/13)", "equivalent_wavevectors": 12, "frequency_cm-1": 34, "speed_km_per_s": 3.6, "lifetime_ps": 53, "percent_of_heat": 1.9}, {"branch": 1, "at": "q = (1/11, 0, 0)", "equivalent_wavevectors": 6, "frequency_cm-1": 20, "speed_km_per_s": 2.9, "lifetime_ps": 120, "percent_of_heat": 1.8}, {"branch": 3, "at": "q = (0, 0, 1/13)", "equivalent_wavevectors": 2, "frequency_cm-1": 36, "speed_km_per_s": 5.7, "lifetime_ps": 95, "percent_of_heat": 1.7}, {"branch": 1, "at": "q = (1/11, 0, 1/13)", "equivalent_wavevectors": 12, "frequency_cm-1": 29, "speed_km_per_s": 3.0, "lifetime_ps": 57, "percent_of_heat": 1.5}, {"branch": 2, "at": "q = (1/11, 0, 0)", "equivalent_wavevectors": 6, "frequency_cm-1": 22, "speed_km_per_s": 3.1, "lifetime_ps": 77, "percent_of_heat": 1.3}, {"branch": 3, "at": "q = (1/11, 1/11, 1/13)", "equivalent_wavevectors": 12, "frequency_cm-1": 73, "speed_km_per_s": 5.0, "lifetime_ps": 19, "percent_of_heat": 1.1}], "heat_capacity_weighted_anharmonic_linewidth_percent_of_frequency": 0.4, "cubic_forces_at_classical_thermal_displacements_percent_of_harmonic": 12, "four_phonon_percent_of_heat_carrying_phonons_scattering": 5, "tunnelling_percent_of_conductivity": 1}, "structure": {"cell": {"a": 5.071, "c": 4.131}, "sites": [["W", "2c", "1/3", "2/3", 0.25], ["Co", "6h", 0.8373, 0.6746, 0.25]], "relaxed_in": "r²SCAN", "starting_structure": "a measured one from the Crystallography Open Database"}, "ground_state": {"method": "r²SCAN", "program": "dft", "energy_above_hull_meV_per_atom": 88, "magnetic_order": "antiferromagnetic"}, "notes_on_the_results": {"notes": ["The forces are those of the antiferromagnetic state that was calculated, at 0 K. Its spins then have less symmetry than the crystal, so the fit averages the force constants over their domains, and misses the harmonic forces by 3.7%. Heat that the spins carry is left out, and so is their scattering of phonons. That scattering would lower the lattice's part, above all where the spins are disordered.", "The conductivity would be 6% higher without four-phonon scattering, and 3% lower in the relaxation-time approximation.", "Our own correction for the longest sound waves, which phono3py's mesh samples poorly, gives 7% of the conductivity.", "A separate calculation of its harmonic spectrum, by frozen waves, found no imaginary mode at its own wavevectors.", "The remaining notes are on the crystal's structure and ground state.", "Learned potentials relaxed some other structures of this formula and put them higher, and DFT didn't calculate them, so one may still be lower.", "In its magnetic order, a distortion strains the crystal by up to 0.6% and shifts atoms by up to 0.01 Å, which is averaged out in the structure that is given."]}, "run_times": {"this_property": ["Drawing of randomly displaced supercells: 2 s on 4 vCPUs (Intel Xeon).", "r²SCAN single point, 42 runs (spin-polarised): from 91 s (48 atoms, 36 k-points) to 4.4 min (80 atoms, 36 k-points) on 16 vCPUs (AMD EPYC), summing to 1.9 h.", "r²SCAN single point, 2 runs (80 atoms, 4×4×4 k-mesh, spin-polarised): 3.9 min each on 32 vCPUs (AMD EPYC).", "phono3py and FourPhonon, phonon Boltzmann transport with three-phonon scattering and randomly sampled four-phonon processes, after a fit of force constants to given forces (8 atoms, 1,573 three-phonon q-points): 3.1 min on 16 vCPUs (Intel Xeon).", "Together these used 35 vCPU-hours."]}}